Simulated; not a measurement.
{"formula": "MgZnSe2", "space_group": "Pmn2_1", "property": "point defect", "of": {"defect": "Se vacancy", "site": ["Se", "2a", 0, 0.3832, 0.264]}, "method": {"name": "r²SCAN+rVV10 supercell at one k-point, searched from several starting structures in PBEsol, corrected for its size, and set against HSE06's band edges", "program": "VASP 6.6.1, with our DFT code for the band edges and the permittivity, and pydefect 0.10.1 for the correction", "known_error": "Seven anion vacancies' levels were 0.6 eV from measured ones on average; formation energies were 0.5 eV off for Schottky and Frenkel pairs, nearly all in halides, and a like calculation of neutral oxygen vacancies was 0.8 eV off."}, "notes": ["Charges from +2 to −2 were calculated, in a supercell of 48 atoms whose images lie 10.0 Å apart. There, at one mean-value k-point, away from Γ, VASP relaxed 14 defect structures with PBEsol, and then, with r²SCAN+rVV10, the best at each charge that the defect held. A relaxation stops, often at its first step in the second functional, once it is predicted to gain under 4 meV more in the first or 8 meV in the second, and that gain is counted. One that runs out of steps may have up to 50 meV left. The size correction (after Kumagai and Oba) uses a static permittivity of 7.8 to 8.0 by axis. Of two sites it is on the one that is lowest at a charge of +2, by 0.24 eV in PBEsol. Its other charges were started only there, and on another site its levels may differ.", "The remaining notes are on the crystal's structure and ground state.", "The gap in r²SCAN+rVV10 is typically 20 to 30% too narrow, by our tests."], "caution": "Some of these results are doubtful; see the notes after them.", "structure": {"cell": {"a": 4.08, "b": 8.203, "c": 5.783}, "sites": [["Mg", "2a", 0, 0.1315, 0], ["Zn", "2a", 0, 0.6188, 0.004], ["Se", "2a", 0, 0.3832, 0.264], ["Se", "2a", 0, 0.8679, 0.2374]], "relaxed_in": "r²SCAN+rVV10", "starting_structure": "a calculated one from the Alexandria database"}, "values": {"host_band_gap_eV": 2.98, "stable_charges": [2, 0, -2], "further_charges_may_be_stable": true, "transition_levels": [{"charges": "+2/0", "above_valence_band_eV": 1.55, "below_conduction_band_eV": 1.43}, {"charges": "0/-2", "above_valence_band_eV": 2.76, "below_conduction_band_eV": 0.22}], "formation_energy_with_fermi_level_at_valence_band_top_eV": {"+2": -0.67, "+1": 1.18, "0": 2.44, "-1": 5.2, "-2": 7.95}, "formation_energy_with_fermi_level_in_mid_gap_eV": 2.31, "growth_for_these_energies": {"favours_the_defect": "most", "chemical_potentials_from_elements_at_0_K_eV": {"Se": -1.66}, "in_equilibrium_with": ["the phases into which the crystal would decompose, in its place", "elemental Zn", "solid ZnSe from the Materials Project"]}, "opposite_growth": {"chemical_potentials_from_elements_at_0_K_eV": {"Se": -0.07}, "in_equilibrium_with": ["the phases into which the crystal would decompose, in its place", "solid MgSe from the Materials Project", "solid MgSe₂ from the Materials Project"], "adds_to_formation_energy_eV": 1.59}, "capture_of_a_carrier": {"charge_before": 1, "captures": "electron", "zero_phonon_line_eV": 1.73, "relaxation_energy_eV": 1.36, "mean_phonon_energy_meV": 12, "huang_rhys_factor": 109.5, "classical_barrier_to_nonradiative_capture_eV": 0.03, "emission_peak_if_radiative_eV": null, "emission_width_at_300_K_eV": null}}, "ground_state": {"method": "r²SCAN+rVV10", "program": "our DFT code", "energy_above_hull_meV_per_atom": 25, "magnetic_order": "none"}, "notes_on_the_results": {"notes": ["Aligned by the mean electrostatic potential, HSE06's valence-band top lies 0.34 eV below r²SCAN+rVV10's, and its conduction-band bottom 0.16 eV above r²SCAN+rVV10's, whose gap is 2.48 eV with the supercell's settings. Unless it is said below, a deep level stays put while those edges move, so its depth changes by that edge's shift.", "The level (+2/0) takes more than one electron at once (negative U), and there the charge +1 lies 0.30 eV higher. The level (0/−2) takes more than one electron at once, but there the charge −1 lies 0.01 eV higher, so near that a negative U isn't shown.", "At a charge of +2, its 3 nearest Zn (at first 2.46 Å away) move about 0.6 Å outwards, and its nearest Mg (at first 2.57 Å away) moves about 0.5 Å outwards. At a charge of 0, its 3 nearest Zn (at first 2.46 Å away) move by up to 0.6 Å outwards and 0.7 Å inwards, and its nearest Mg (at first 2.57 Å away) moves about 0.3 Å inwards. At a charge of −2, one Zn atom nearby moves 1.1 Å towards the site, and then has 1 Zn at 2.43 Å and 2 Se at 2.58 to 2.65 Å, while 2 other Zn atoms move 0.5 to 0.9 Å.", "These energies put the crystal 25 meV per atom above its competing phases of other formulas, which is within the functional's error, so it is taken as level with them, which narrows the chemical potentials' range or fixes them.", "At a charge of +1 the defect can capture an electron from the conduction-band bottom, which frees 1.73 eV. The atoms then move, by 12.1 amu^½ Å in mass-weighted distance, and give 1.36 eV to phonons, so the emission peaks at 0.37 eV. Of that relaxation, 0.12 eV is the correction for the cell's size, mostly for the ions' polarisation beyond it. The motion and its forces are only those within the cell. By the forces that set off that motion, the phonons' mean energy is 12 meV, and so the Huang–Rhys factor is 109. That makes the band 0.31 eV wide at half its height in the cold, and 0.63 eV at 300 K. The two states' parabolas cross 0.03 eV up, which is the classical barrier to capture without light. Any error in HSE06's gap passes into these energies. This capture is at the level (+1/0), 1.25 eV above the valence-band top and 1.73 eV below the conduction-band bottom. That isn't among the levels above, since the state at a charge of +1 misses being stable by 0.30 eV where it comes nearest. In that state, with one unpaired electron and 34% of the atoms' spin on one Zn and one Mg, its 3 nearest Zn (at first 2.46 Å away) move by 0.1 to 0.4 Å outwards, and its nearest Mg (at first 2.57 Å away) moves about 0.2 Å inwards. Stiff modes rule the phonons' mean energy, so the Huang–Rhys factor is a lower bound. By these energies so much of what the capture frees goes to phonons that it would hardly give light, so its peak and width are only for information. In our tests in GaN, this method's emission peaks were 0.15 to 0.9 eV too low.", "That near the conduction-band bottom, and at so high a charge, (0/−2) may not lie in the gap at all, given the error of the correction for the cell's size.", "With the Fermi level less than 0.33 eV above the valence-band top its energy is below zero, so it would form until it had pushed the Fermi level back.", "Only the nearest neighbours are listed, so longer bonds may be left out. HSE06 often makes so wide a gap too narrow, by a few tenths of an eV or, in the widest, by over 2 eV, so levels may lie further from one edge or both than is given, and one just inside the true gap may be missed. The edges' error also passes into the formation energies of charged states, and of those with a shallow or localised carrier.", "Another form of this crystal is 1 meV per atom lower, so this one may be unstable to a distortion that this supercell can't hold."]}, "run_times": {"this_property": ["Our DFT code, r²SCAN single point, 2 runs (8 atoms): 10 s (48 k-points) and 13 s (210 k-points) on 4 vCPUs.", "Our DFT code, r²SCAN single point with band energies, 3 runs (8 atoms): from 6 s (48 k-points, bands at 4 k-points) to 13 s (48 k-points, bands at 87 k-points) on 4 vCPUs (AMD EPYC), summing to 26 s.", "Our DFT code, HSE06 single point (8 atoms, 64 k-points): 44 s on 16 vCPUs (Intel Xeon).", "Our DFT code, r²SCAN DFPT Γ-point phonons, permittivity and Born charges with their ground state (8 atoms, 80 k-points, 350-point k-mesh for the density and further k-points of its own for the field's response): 2.2 min on 4 vCPUs (AMD EPYC 9R45).", "pydefect, finite-size charge corrections, 16 runs: 2 to 3 s each on 4 vCPUs, summing to 38 s.", "Its runs, timed or not, include those on the perfect crystal, and any on an element, but not those behind its hull of competing phases."]}}